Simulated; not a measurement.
{"formula": "Y3Sc7Ni4", "space_group": "C2/m", "property": "optical response and colour of a metal", "method": {"name": "r²SCAN", "program": "dft", "known_error": "In our tests on 21 metals, its reflectance near 633 nm missed the measured one by 4 percentage points in the median, but by 19 to 28 in copper, TiN and AuAl₂, and in an earlier test by 38 in VN."}, "notes": ["The spectrum is that of independent particles, without local fields or spin–orbit coupling. The free electrons' damping isn't calculated, but taken as 0.1 eV. The transitions between bands are smeared by 0.1 eV, and their lifetimes, which would smooth peaks and dips, are left out.", "A reflectance is a flat surface's at normal incidence, and the colour is that of its mirror reflection in daylight. They and ε are means over polarisations. The film is free-standing and has that mean ε, and the sunlight is AM1.5G. The sphere is far smaller than the wavelength, and a value for a range is a mean over photon energy.", "The lowest plasmon is taken as the first energy at which ε₁ rises through zero with an ε₂ under 2, or under 5 if that zero is sharp. The strongest peak of energy loss can lie far higher. Over 8 eV ε₁ often grazes zero, so the plasmon can be many eV wide, and another zero could have counted. Its energy hasn't been tested against measurement."], "values": {"unscreened_plasma_energy_of_free_electrons_eV": 2.07, "least_unscreened_plasma_energy_over_polarisations_eV": 1.4, "polarisation_of_plasmon_and_onset": "in the direction in which the crystal conducts best", "lowest_plasmon_eV": 12.66, "interband_onset_eV": null, "reflectance_percent": {"450 nm": 48, "550 nm": 51, "633 nm": 52, "650 nm": 53}, "permittivity_at_633_nm": {"ε1": -0.97, "ε2": 17}, "interband_ε2": {"0.5 eV": 75, "0.75 eV": 41, "1 eV": 30, "1.25 eV": 26, "1.5 eV": 22, "2 eV": 17, "3 eV": 12, "5 eV": 5.3}, "plasmonic_quality_−ε1/ε2_at_633_nm": 0.06, "colour_CIELAB": {"L*": 77, "a*": 0, "b*": 3, "C*": 3}, "sunlight_absorbed_by_an_opaque_piece_percent": 45, "daylight_through_a_10_nm_film_percent": 29, "width_of_hyperbolic_range_eV": 0.0, "absorption_of_a_small_sphere_in_water_um2_per_um3": {"400 to 700 nm": 18, "700 to 1350 nm": 6.0}, "mean_interband_ε2_from_800_to_2500_nm": 35}, "structure": {"cell": {"a": 18.076, "b": 3.617, "c": 11.244, "beta": 124.9}, "sites": [["Y", "2a", 0, 0, 0], ["Y", "4i", 0.3151, 0, 0.3254], ["Sc", "2c", 0, 0, 0.5], ["Sc", "4i", 0.1609, 0, 0.3889], ["Sc", "4i", 0.3145, 0, 0.9705], ["Sc", "4i", 0.4931, 0, 0.2696], ["Ni", "4i", 0.1288, 0, 0.8227], ["Ni", "4i", 0.3493, 0, 0.776]], "relaxed_in": "r²SCAN", "starting_structure": "a calculated one from the Alexandria database"}, "ground_state": {"method": "r²SCAN", "program": "dft", "energy_above_hull_meV_per_atom": 89, "magnetic_order": "none"}, "notes_on_the_results": {"notes": ["The free electrons' plasma energy is 2.07 eV (2.7 along b, 1.9 along c and 1.4 perpendicular to the bc plane). The plasmon is given for light polarised in the direction in which the crystal conducts best. With the transitions between bands, the lowest plasmon lies at 12.66 eV, where that polarisation's ε₁ rises through zero and ε₂, with the free electrons' part, is 0.48.", "For light polarised in the direction in which the crystal conducts best, the ε₂ of the transitions between bands is already over 1 at 0.3 eV, the lowest energy that is looked at, so no onset is given. A clear window, in which it stays under 1 just above the plasmon, is looked for only where the plasmon lies under 5 eV.", "At 633 nm, by axis, ε is −3.0 + 17i at 59° from c, −1.4 + 18i along b and 1.5 + 16i at 24° from a. Depending on the polarisation, the reflectance runs from 49 to 54%, a contrast of 6 points by the unrounded values.", "The absorption of a small sphere of it in water has no strong, clear peak between 0.5 and 5 eV, but rises to 98 μm² per μm³ by 5 eV. The sphere's plasmon needs ε₁ near −3.5 and a small ε₂.", "From 0.92 eV to 2.22 eV, ε₁ is negative for one polarisation and positive for another, and that is the widest of several such stretches. But to count as hyperbolic it has to be larger in size than ε₂ in both, and no such range is 0.05 eV wide. Within that stretch it comes nearest at 1.08 eV, where ε is −4.5 + 27i along b and 4.0 + 27i at 20° from a."]}, "run_times": {"this_property": ["r²SCAN single point with independent-particle optics (14 atoms, 192 k-points, 249 bands, k·p interpolation between the k-points): 86 s on 16 vCPUs (Intel Xeon)."]}}